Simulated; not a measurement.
{"formula": "Hf0.733Zr0.267C", "space_group": "Fm-3m", "property": "random alloy", "of": {"alloy": "Hf1-xZrxC", "x": 0.267}, "method": {"name": "r²SCAN on a special quasirandom cell of 60 atoms, at 0 K and without the entropy of mixing", "program": "The DFT code, and icet 4.0 for the arrangement", "known_error": "We have no test on such alloys, and in our tests on eight alloys of two metals, the mixing energy missed the measured or fitted one by 17 meV per atom on average, and by 48 in Cu–Au."}, "notes": ["Neither end member was found to have moments, and the cell was calculated without spin.", "The distances are means over each shared site's 6 nearest atoms.", "The formation energy is relative to hcp Hf, ω-Zr (lower in r²SCAN than its usual form) and graphite."], "structure": {"cell": {"a": 4.659}, "sites": [[{"Hf": 0.733, "Zr": 0.267}, "4a", 0, 0, 0], ["C", "4b", 0.5, 0.5, 0.5]], "relaxed_in": "r²SCAN", "starting_structure": "one between the relaxed HfC and ZrC, both begun in the structure of HfC, which is a calculated one from the Materials Project"}, "values": {"mixing_energy_meV_per_atom": 2.5, "interaction_parameter_eV_per_shared_site": 0.026, "formation_energy_eV_per_atom": -1.061, "density_g_per_cm3": 10.98, "volume_Å3_per_atom": 12.64, "volume_above_vegards_law_percent": 0.0, "mean_nearest_neighbour_distances_Å": {"Hf–C": 2.33, "Zr–C": 2.34}}, "ground_state": {"method": "r²SCAN", "program": "dft", "energy_above_hull_meV_per_atom": 3}, "notes_on_the_results": {"notes": ["The mixing energy takes the end members on the cell's own k-points, and would be 3.0 meV per atom with them on their usual meshes. In our tests on small cells of metals, the k-points left errors of up to 4 meV per atom in the mixing energy.", "The structure is the supercell's average, in HfC's symmetry, and the atoms lie up to 0.03 Å from its sites. A learned potential took the relaxation's first steps, and DFT finished it."]}, "run_times": {"this_property": ["r²SCAN single point, 4 runs (2 atoms): from 2 s (13×13×13 k-mesh, light settings) to 7 s (13×13×13 k-mesh, spin-polarised, light settings) on 4 vCPUs, summing to 18 s.", "r²SCAN relaxation, 2 runs (2 atoms, 4 steps): 5 s (15×15×15 k-mesh) and 15 s (20×20×20 k-mesh) on 4 vCPUs (Intel Xeon).", "r²SCAN single point with band energies (2 atoms, 12×12×12 k-mesh, bands at 256 k-points): 5 s on 4 vCPUs (AMD EPYC).", "r²SCAN single point with density of states (2 atoms, 5,488 k-points): 6 s on 4 vCPUs (Intel Xeon Platinum 8488C).", "r²SCAN+SOC single point with density of states (2 atoms, 5,488 k-points): 8 s on 4 vCPUs (Intel Xeon 6975P-C).", "The learned potential PET-MAD, first guess at the structure, which DFT may not use (2 atoms): 8 s on 4 vCPUs (AMD EPYC).", "r²SCAN single point, 6 runs (2 atoms): from 4 s (2,000 k-points, light settings) to 25 s (4,500 k-points) on 4 vCPUs (Intel Xeon), summing to 72 s.", "r²SCAN single point (60 atoms, 150 k-points): 2.6 min on 16 vCPUs (AMD EPYC).", "r²SCAN relaxation, 2 runs (2 atoms, 4 steps): 10 s (15×15×15 k-mesh) and 11 s (20×20×20 k-mesh) on 4 vCPUs (Intel Xeon).", "r²SCAN relaxation (60 atoms, 4×4×4 k-mesh, 4 steps): 5.0 min on 16 vCPUs (Intel Xeon).", "r²SCAN single point with band energies (2 atoms, 12×12×12 k-mesh, bands at 256 k-points): 10 s on 4 vCPUs (Intel Xeon).", "The learned potential PET-MAD, relaxations of the shaken end members, with the choice of their supercell (60 atoms): 35 s on 4 vCPUs (Intel Xeon).", "icet and the learned potential PET-MAD, search for a special quasirandom structure, and its relaxation to start DFT from (60 atoms): 30 s on 4 vCPUs (Intel Xeon).", "Together these used 2.3 vCPU-hours.", "Of these, the runs added for a random alloy's supercell (methods run: r²SCAN, a learned potential) used 2.3 vCPU-hours.", "A calculation may also rest on runs that weren't added for it.", "Its runs, timed or not, include those on its pure end members."]}}